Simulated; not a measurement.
{"formula": "Ru2HfSi", "space_group": "Fm-3m", "property": "surface energy and band edges", "of": {"face": "(1 1 1)", "termination": "half a plane of Hf, with Ru at 0.89 Å beneath it as cut"}, "method": {"name": "r²SCAN on a slab, with HSE06 for the band edges that are marked so", "program": "dft", "known_error": "In our tests on ten faces, ionisation energies were on average 0.4 eV off in HSE06 and 0.8 in r²SCAN, and up to 1.1 and 1.7 too low (MgO), and seven faces' affinities 0.3 and 0.4 eV off on average, and up to 0.9 and 1.2; the surface energy is untested."}, "notes": ["The band edges given are the crystal's own.", "The surface stress is rough: in our test on one face of a metal, it went from 0.8 to 1.9 N/m with the mesh and the thickness.", "The cut leaves half of one plane on each side, and a face that ends in a whole plane can have very different values.", "The cut breaks 24.5 Ru–Hf (2.66 Å), 18.3 Hf–Si (3.07 Å) and 12.2 Ru–Si (2.66 Å) bonds per nm², besides 18.3 Ru–Ru (3.07 Å) contacts, for the two new faces together.", "The slab is bare and stoichiometric. A learned potential (PET-OMat) chose its cut and starting positions, from which r²SCAN relaxed it, with its middle held. A reconstruction may have been missed.", "The values leave out spin–orbit coupling.", "The remaining notes are on the crystal's structure and ground state.", "In an intermetallic compound, boride, carbide or silicide of a transition metal, the gap in r²SCAN can be too wide as well as too narrow."], "caution": "Some of these results are doubtful; see the notes after them.", "values": {"surface_energy_J_per_m2": 3.02, "ionisation_energy_eV": 2.87, "electron_affinity_eV": 2.54, "ionisation_energy_hse06_eV": 2.86, "electron_affinity_hse06_eV": 2.02, "work_function_eV": 3.17, "gap_at_face_eV": 0.0, "tensile_surface_stress_averaged_over_directions_N_per_m": 4.1, "outer_atoms_move_out_from_slab_middle_A": {"Hf": -0.12}}, "structure": {"cell": {"a": 6.146}, "sites": [["Ru", "8c", 0.25, 0.25, 0.25], ["Hf", "4a", 0, 0, 0], ["Si", "4b", 0.5, 0.5, 0.5]], "relaxed_in": "r²SCAN", "starting_structure": "a calculated one from the Open Quantum Materials Database", "slab": {"atoms": 48, "thickness_A": 21.3, "surface_cell": {"a": 4.35, "b": 7.53, "gamma": 90.0}}}, "ground_state": {"method": "r²SCAN", "program": "dft", "energy_above_hull_meV_per_atom": 0, "magnetic_order": "none"}, "notes_on_the_results": {"notes": ["The face has states of its own at the Fermi level. Moments or a larger reconstruction could open a gap and lower the energy.", "In the slab's middle the Fermi level lies 0.3 eV under the crystal's gap. In a thick crystal, charge would pass between the face and the inside and bend the bands, so the ionisation energy and the affinity may be too low by about as much.", "The band edges in HSE06 rest on its gap for the crystal, of 0.84 eV. In our tests on eight semiconductors of Ru or Ir, HSE06's gaps were 0.3 eV wider than measured on average, and r²SCAN's were the nearer in six.", "HSE06 was run on a mesh that is coarse for a slab with no gap, so its band edges are less sure.", "Another cut of this face gives 2.9 J/m², as the mean of its two sides.", "Another cut of this face, which the learned potential puts about as low or lower, wasn't calculated to the end or failed a check."]}, "run_times": {"this_property": ["The learned potential PET-OMat, first guess at the structure, which DFT may not use (4 atoms): 11 s on 4 vCPUs (AMD EPYC).", "The learned potential PET-OMat, screening and relaxations of candidate slabs, 3 runs (at most 128 atoms): from 23 s (1 face) to 87 s (8 faces) on 16 vCPUs (AMD EPYC), summing to 2.6 min.", "r²SCAN relaxation in a fixed cell, 12 runs (cell with vacuum): from 23 s (28 atoms, 54 k-points, 4 steps) to 2.3 min (48 atoms, 45 k-points, 5 steps) on 16 vCPUs (AMD EPYC), summing to 9.2 min.", "r²SCAN single point, 13 runs: from 19 s (40 atoms, 16 k-points, cell with vacuum) to 3.9 min (48 atoms, 104 k-points, cell with vacuum) on 16 vCPUs, summing to 16 min.", "r²SCAN single point, 9 runs: from 8 s (4 atoms, 490 k-points) to 90 s (8 atoms, 1,782 k-points) on 4 vCPUs, summing to 7.1 min.", "HSE06 single point (4 atoms, 6×6×6 k-mesh): 7 s on 16 vCPUs (AMD EPYC).", "r²SCAN single point with band energies, 2 runs (4 atoms, bands at 1 k-point): 4 s (6×6×6 k-mesh) and 4 s (7×7×7 k-mesh) on 4 vCPUs (AMD EPYC).", "r²SCAN single point with band energies (56 atoms, 81 k-points, bands at 16 k-points, cell with vacuum): 1.9 min on 16 vCPUs (AMD EPYC).", "HSE06 single point, 4 runs (cell with vacuum): from 1.7 min (32 atoms, 15 k-points) to 4.2 min (40 atoms, 16 k-points) on 16 vCPUs, summing to 9.8 min.", "Together these used 11 vCPU-hours.", "These runs were for 5 cuts of its faces together."]}}